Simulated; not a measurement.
{"formula": "CuO", "space_group": "I4/m", "property": "lattice thermal conductivity", "of": {"temperature_K": 300}, "method": {"name": "the phonons' Boltzmann equation with three-phonon, four-phonon and isotope scattering but none by spins, and wave-like tunnelling between branches, on forces from r²SCAN", "program": "The DFT code, phono3py 4.13 and FourPhonon 1.3, with our own scripts for the force constants", "known_error": "In our test of r²SCAN near 300 K on 44 crystals that are bonded in three dimensions, it lay typically 13% above single crystals' measured values and 50% above polycrystals', and one in ten was off by a factor of 2. None of those was a metal or a magnet, or held hydrogen."}, "notes": ["The conductivity is a mean over directions, for the perfect lattice as it is at 0 K, whether or not that survives to this temperature.", "The force constants were fitted to the forces in 68 randomly displaced supercells, with Born charges found by perturbation theory with PBEsol+U, on the crystal as relaxed in that, with a U of 7 eV on Cu.", "The strongest bonds set the cubic forces' share, which says little of a loosely held atom.", "The carriers' medians are weighted by the heat that each mode carries, and that of the free path needn't be the product of the other two. These medians follow whichever modes still carry the heat, so more scattering can raise them.", "The carriers' speed along a direction is only its part that way, and the figures that name no direction are of the mean.", "Branches are counted from the lowest at each wavevector.", "The phonons' mesh has 1,274 wavevectors, and a listed mode's share of the heat is that of all its equivalent wavevectors together. The modes nearest Γ also stand for the longer waves that the mesh misses, so their shares, and those of the lowest frequencies, depend on the mesh.", "Tunnelling between branches is in the conductivity, and is left out of the shares of the heat and of the medians.", "The grains' walls are taken to scatter every phonon. The values by axis within one grain include tunnelling.", "The heat capacity and the diffusivity too are the vibrations' alone.", "Wavevectors q are in the reciprocal axes of the conventional cell. After ≡ comes the shortest equivalent one.", "The remaining notes are on the crystal's structure and ground state.", "r²SCAN binds monovalent Cu in oxides too weakly against divalent Cu and the metal, by about 0.1 eV for each Cu atom in our test against measurement. So it makes Cu₂O unstable against CuO and Cu, though the real one is stable.", "r²SCAN can choose the wrong magnetic order, or give one to a crystal that really has none."], "caution": "The crystal's structure or ground state is in some doubt; see the notes after the results.", "values": {"conductivity_W_per_m_K": 26, "conductivity_by_axis_W_per_m_K": {"a": 18, "b": 18, "c": 41}, "isotopically_pure_conductivity_W_per_m_K": 26, "conductivity_in_100_nm_grains_W_per_m_K": 13, "conductivity_by_axis_within_one_100_nm_grain_W_per_m_K": {"a": 7.7, "b": 7.7, "c": 23}, "frequency_below_which_heat_is_carried_in_100_nm_grains_cm-1": {"50%": 101, "90%": 242}, "percent_of_heat_by_the_lowest_three_branches_in_100_nm_grains": 60, "lattice_thermal_diffusivity_mm2_per_s": 8.8, "isochoric_heat_capacity_MJ_per_m3_K": 2.96, "heat_carriers": {"median_free_path_nm": 110, "median_speed_km_per_s": 2.9, "median_lifetime_ps": 28, "percent_of_heat_capacity_that_carries_half_the_heat": 1.1}, "heat_carriers_along_the_best_direction": {"median_speed_km_per_s": 2.7, "median_lifetime_ps": 22, "percent_of_heat_capacity_that_carries_half_the_heat": 1.1}, "heat_carriers_along_the_worst_direction": {"median_speed_km_per_s": 2.3, "median_lifetime_ps": 53, "percent_of_heat_capacity_that_carries_half_the_heat": 0.31}, "frequency_below_which_heat_is_carried_cm-1": {"50%": 66, "90%": 184}, "percent_of_heat_by_frequency_cm-1": {"0 to 25": 14, "25 to 50": 23, "50 to 75": 20, "75 to 100": 14, "100 to 125": 8, "125 to 150": 4, "150 to 175": 4, "175 to 200": 4, "200 to 225": 2, "225 to 250": 3, "over 250": 4}, "percent_of_heat_by_branch": {"1": 27, "2": 34, "3": 18, "4": 2, "5": 2, "6": 3, "7 to 24": 15}, "modes_that_carry_the_most_heat": [{"branch": 2, "at": "q = (1/7, 0, 0)", "equivalent_wavevectors": 4, "frequency_cm-1": 21, "speed_km_per_s": 3.0, "lifetime_ps": 690, "percent_of_heat": 6.9}, {"branch": 2, "at": "q = (1/7, 1/7, 0)", "equivalent_wavevectors": 4, "frequency_cm-1": 30, "speed_km_per_s": 3.0, "lifetime_ps": 340, "percent_of_heat": 3.0}, {"branch": 1, "at": "q = (0, 0, 1/13)", "equivalent_wavevectors": 2, "frequency_cm-1": 22, "speed_km_per_s": 3.2, "lifetime_ps": 550, "percent_of_heat": 2.9}, {"branch": 2, "at": "q = (0, 0, 1/13)", "equivalent_wavevectors": 2, "frequency_cm-1": 22, "speed_km_per_s": 3.2, "lifetime_ps": 550, "percent_of_heat": 2.9}, {"branch": 3, "at": "q = (1/7, 0, 1/13)", "equivalent_wavevectors": 8, "frequency_cm-1": 59, "speed_km_per_s": 6.7, "lifetime_ps": 34, "percent_of_heat": 2.7}, {"branch": 1, "at": "q = (1/7, 0, 1/13)", "equivalent_wavevectors": 8, "frequency_cm-1": 26, "speed_km_per_s": 3.0, "lifetime_ps": 160, "percent_of_heat": 2.6}, {"branch": 3, "at": "q = (1/7, 0, 0)", "equivalent_wavevectors": 4, "frequency_cm-1": 31, "speed_km_per_s": 4.5, "lifetime_ps": 89, "percent_of_heat": 1.9}, {"branch": 3, "at": "q = (1/7, 1/7, 1/13)", "equivalent_wavevectors": 8, "frequency_cm-1": 66, "speed_km_per_s": 6.2, "lifetime_ps": 27, "percent_of_heat": 1.7}], "heat_capacity_weighted_anharmonic_linewidth_percent_of_frequency": 0.99, "cubic_forces_at_classical_thermal_displacements_percent_of_harmonic": 20, "four_phonon_percent_of_heat_carrying_phonons_scattering": 8, "tunnelling_percent_of_conductivity": 1}, "measured": ["Measured on CuO (C2/c): thermal conductivity 13.5 W/(m K) (298 K).", "Measured on CuO (C2/c): thermal conductivity 17.7 W/(m K) (ceramic, 311 K, bulk density 6.76 g/cm3).", "Measured on CuO (C2/c): thermal conductivity 17.65 W/(m K) (300 K)."], "structure": {"cell": {"a": 6.839, "c": 3.862}, "sites": [["Cu", "8h", 0.0994, 0.2873, 0], ["O", "8h", 0.1755, 0.6402, 0]], "relaxed_in": "r²SCAN", "starting_structure": "a calculated one from the Alexandria database"}, "ground_state": {"method": "r²SCAN", "program": "dft", "energy_above_hull_meV_per_atom": 86, "magnetic_order": "antiferromagnetic"}, "notes_on_the_results": {"notes": ["The forces are those of the antiferromagnetic state that was calculated, at 0 K. Its spins then have less symmetry than the crystal, so the fit averages the force constants over their domains, and misses the harmonic forces by 3.7%. Heat that the spins carry is left out, and so is their scattering of phonons. That scattering would lower the lattice's part, above all where the spins are disordered. In our test at 300 K, MnF₂, MnO and MnTe, and NiO and Fe₂O₃ with a U, came out at 0.7 to 1.4 times their measured conductivities, but Cr₂O₃ at 3.4 times.", "The conductivity would be 9% higher without four-phonon scattering, and 3% lower in the relaxation-time approximation.", "Our own correction for the longest sound waves, which phono3py's mesh samples poorly, gives 12% of the conductivity.", "By the fitted force constants, the lowest optical mode at Γ is 117 cm⁻¹, moving the atoms mostly perpendicular to c, with 97% of its kinetic energy on Cu; and the lowest mode of the waves that double the cell, at the zone-boundary point q = (0, 0, 1) ≡ (1, 0, 0), is 61 cm⁻¹, moving the atoms mostly perpendicular to c, with 77% of its kinetic energy on Cu and 23% on O. A mode can be low because its atoms are heavy, so these shares needn't show which atom is held most loosely.", "A separate calculation of its harmonic spectrum, by frozen waves, found no imaginary mode at its own wavevectors.", "The remaining notes are on the crystal's structure and ground state.", "The crystal lies 86 meV per atom above another structure of this formula, one from the Materials Project in space group C2/c. That structure was calculated in its measured magnetic order, which our search of orders doesn't reach.", "A non-collinear magnetic order, of which none was calculated, is likely to be lower.", "In its magnetic order, a distortion strains the crystal by up to 0.3% and shifts atoms by up to 0.02 Å, which is averaged out in the structure that is given.", "Without a U, the gap in r²SCAN of a compound with moments on an open d shell can be several times too narrow."]}, "run_times": {"this_property": ["Drawing of randomly displaced supercells: 2 s on 4 vCPUs (Intel Xeon).", "r²SCAN single point, 72 runs (spin-polarised): from 63 s (64 atoms, 32 k-points) to 6.3 min (80 atoms, 60 k-points) on 16 vCPUs (Intel Xeon), summing to 3.0 h.", "PBEsol+U single point, 4 runs (16 atoms, spin-polarised): from 10 s to 30 s (both of those: 36 k-points, light settings) on 4 vCPUs (Intel Xeon), summing to 80 s.", "PBEsol+U single point (16 atoms, 245 k-points, spin-polarised): 41 s on 16 vCPUs (Intel Xeon).", "PBEsol+U search for the lowest filling of the orbitals, 2 runs (16 atoms, 18 k-points, spin-polarised, light settings): 13 to 16 s each on 4 vCPUs (Intel Xeon).", "PBEsol+U relaxation (16 atoms, 60 k-points, spin-polarised, 6 steps): 23 s on 16 vCPUs (Intel Xeon).", "PBEsol+U single point with band energies, 3 runs (16 atoms, 245 k-points, spin-polarised): from 46 s (bands at 30 k-points) to 74 s (bands at 372 k-points) on 16 vCPUs (Intel Xeon), summing to 2.8 min.", "PBEsol+U DFPT permittivity and Born charges with their ground state (16 atoms, 144 k-points, further k-points of its own for the field's response, spin-polarised): 3.5 min on 16 vCPUs (Intel Xeon).", "phono3py and FourPhonon, phonon Boltzmann transport with three-phonon scattering and randomly sampled four-phonon processes, after a fit of force constants to given forces (8 atoms, 1,274 three-phonon q-points): 4.0 min on 16 vCPUs (AMD EPYC).", "Together these used 51 vCPU-hours."]}}